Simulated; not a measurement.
{"formula": "KTlIn2Te4", "space_group": "I422", "property": "Bader charges", "method": {"name": "r²SCAN+rVV10, with Bader's analysis of the density", "program": "our DFT code", "known_error": "In our tests on over 100 crystals, our DFT code's and VASP's mean charges of an element differed by 0.01 e in the median, and by about 0.3 e at most, in perchlorates, where our DFT code's match a calculation with all the electrons."}, "notes": ["A Bader charge is not an oxidation state: in a salt it's usually smaller, and in an alloy it also counts how the atoms share the space.", "Our own script averages the atoms' charges, and gives any maximum of the density on a bond between two like atoms of a non-metal or metalloid to those atoms.", "The values leave out spin–orbit coupling.", "The remaining notes are on the crystal's structure and ground state.", "The gap in r²SCAN+rVV10 is typically 20 to 30% too narrow, by our tests.", "With spin–orbit coupling a gap in r²SCAN+rVV10 is usually too narrow, so it needn't be nearer the real one than the gap without."], "values": {"mean_charges_e": {"K": 0.79, "Tl": 0.48, "In": 0.82, "Te": -0.73}, "mean_basin_volumes_Å3": {"K": 20.7, "Tl": 30.8, "In": 22.4, "Te": 42.1}}, "structure": {"cell": {"a": 8.533, "c": 7.273}, "sites": [["K", "2a", 0, 0, 0], ["Tl", "2b", 0, 0, 0.5], ["In", "4c", 0, 0.5, 0], ["Te", "8j", 0.3207, 0.8207, 0.25]], "relaxed_in": "r²SCAN+rVV10", "starting_structure": "a calculated one from the Open Quantum Materials Database"}, "ground_state": {"method": "r²SCAN+rVV10", "program": "our DFT code", "energy_above_hull_meV_per_atom": 0, "magnetic_order": "none"}, "run_times": {"this_property": ["Our DFT code, r²SCAN+rVV10 single point with Bader charges (8 atoms, 144 k-points): 44 s on 4 vCPUs (Intel Xeon)."]}}